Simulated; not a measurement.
{"formula": "YbIn2S4", "space_group": "Cccm", "property": "infrared spectrum", "method": {"name": "r²SCAN, from the harmonic vibrations at Γ and the Born charges", "program": "dft", "known_error": "In our tests of r²SCAN on 200 measured infrared and Raman lines of 41 crystals, half of the frequencies were within 1.6% and nine in ten within 7%, soft ones worst, but no intensity was compared with a measurement."}, "notes": ["By symmetry, the optical modes are 5Ag + 6B1g + 5B2g + 5B3g, seen in Raman spectra alone; 3B1u + 6B2u + 6B3u, seen in infrared spectra alone; and 3Au, seen in neither.", "Only a few kinds of bond are examined in naming a mode's motion, so it may also stretch others.", "The lines are at their harmonic, transverse frequencies. Stability away from Γ wasn't calculated. Intensities are areas, averaged over directions and for a mole of the formula as it's written. A relative one has the largest as 100, and is null where symmetry forbids the line. Brackets give the direction of the field that is absorbed. Only the main shares of the kinetic energy are given.", "The remaining notes are on the crystal's structure and ground state.", "r²SCAN binds trivalent Yb too weakly, by about 0.6 eV for each Yb atom beyond its usual error, and divalent YbCl₂ by 0.4, in our tests against measurement.", "r²SCAN puts ytterbium's filled 4f states too high, so the real gap may be much wider than r²SCAN's."], "caution": "Some of these results are doubtful; see the notes after them.", "structure": {"cell": {"a": 6.573, "b": 10.042, "c": 10.129}, "sites": [["Yb", "4a", 0, 0, 0.25], ["In", "8l", 0.0043, 0.2844, 0], ["S", "8k", 0.25, 0.25, 0.1848], ["S", "8l", 0.2092, 0.9322, 0]], "relaxed_in": "r²SCAN", "starting_structure": "a calculated one from the Materials Project"}, "values": {"infrared_active_lines": 15, "strongest_line_cm-1": null}, "ground_state": {"method": "r²SCAN", "program": "dft", "energy_above_hull_meV_per_atom": 66, "magnetic_order": "none"}, "notes_on_the_results": {"notes": ["In r²SCAN the gap is only 0.06 eV, under our limit of 0.1 eV, below which the response to a field may not be converged. The response to a field didn't converge with the k-points. The DFT code puts the error of ε∞ at 0.91. So the spectrum's numbers are only as calculated, and none but the number of lines counts as a value.", "The Born charges, as means over directions and each element's atoms, are 2.41 for Yb, 3.01 for In and −2.11 for S. A line's dipole needn't follow from the mean Born charges, since their principal values run from 2.51 to 3.68 for In and from −2.77 to −1.51 for S.", "Spin–orbit coupling closes the gap in r²SCAN, so these values, which leave it out, may be far off.", "The remaining notes are on the crystal's structure and ground state.", "Spin–orbit coupling takes the ground state's density of states at the Fermi level from 0.00 to 5.62 per eV per atom."]}, "run_times": {"this_property": ["r²SCAN DFPT Γ-point phonons, permittivity and Born charges with their ground state (14 atoms, 108 k-points, 600-point k-mesh for the field's response in a reduced basis): 29 min on 16 vCPUs (Intel Xeon).", "r²SCAN DFPT permittivity and Born charges with their ground state (14 atoms, 500 k-points, 3,240-point k-mesh for the field's response in a reduced basis): 30 min on 32 vCPUs (Intel Xeon).", "Together these used 24 vCPU-hours."]}}